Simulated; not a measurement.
{"formula": "Bi2Si2O7", "space_group": "C2/m", "property": "point defect", "of": {"defect": "V on Bi's site"}, "method": {"name": "HSE06 supercell at one k-point, with the atoms held where r²SCAN left them after a search in PBEsol, and corrected for its size", "program": "VASP 6.6.1, with our DFT code for the band gap and the permittivities, and pydefect 0.10.1 for the correction", "known_error": "Twelve levels of V to Ni in five semiconductors, none an oxide or halide, lay 0.2 eV too near the valence band on average and up to 0.75."}, "notes": ["Charges from +2 to −2 were calculated, in a supercell of 88 atoms whose images lie 10.8 Å apart. There, at one mean-value k-point, away from Γ, VASP relaxed 26 defect structures with PBEsol, and then, with r²SCAN, the best at each charge that the defect held. A relaxation stops, often at its first step in the second functional, once it is predicted to gain under 4 meV more in the first or 8 meV in the second, and that gain is counted. One that runs out of steps may have up to 50 meV left. The size correction (after Kumagai and Oba) uses a static permittivity of 11 to 26 by axis.", "Only the nearest neighbours are listed, so longer bonds may be left out.", "In such a compound of Bi, HSE06's gap may be too wide as well as too narrow, and the levels' depths err with it.", "The remaining notes are on the crystal's structure and ground state.", "With spin–orbit coupling a gap in r²SCAN is usually too narrow, so it needn't be nearer the real one than the gap without."], "caution": "Some of these results are doubtful; see the notes after them.", "values": {"host_band_gap_eV": 3.48, "stable_charges": [2, 1, 0, -1], "transition_levels": [{"charges": "+2/+1", "above_valence_band_eV": 0.15, "below_conduction_band_eV": 3.33}, {"charges": "+1/0", "above_valence_band_eV": 1.03, "below_conduction_band_eV": 2.45}, {"charges": "0/-1", "above_valence_band_eV": 2.54, "below_conduction_band_eV": 0.94}]}, "structure": {"cell": {"a": 7.093, "b": 9.271, "c": 4.714, "beta": 99.98}, "sites": [["Bi", "4g", 0, 0.306, 0], ["Si", "4i", 0.2185, 0, 0.4285], ["O", "2c", 0, 0, 0.5], ["O", "4i", 0.3692, 0, 0.7355], ["O", "8j", 0.2503, 0.1455, 0.251]], "relaxed_in": "r²SCAN", "starting_structure": "a calculated one, made by putting other elements into a structure from the Materials Project or the Crystallography Open Database and relaxing it with the learned potential PET-OMat"}, "ground_state": {"method": "r²SCAN", "program": "our DFT code", "energy_above_hull_meV_per_atom": 53, "magnetic_order": "none"}, "notes_on_the_results": {"notes": ["VASP then ran HSE06 on four of the defect's structures and on the perfect cell, with the atoms held. Those are the states that were stable in r²SCAN or might become so, with any other spin that lay lowest in PBEsol but that neither of the two could hold, and the hybrid hasn't tested any other charge. The valence-band top is the perfect cell's highest level, moved by r²SCAN's step from its k-point to the true top, and the gap of 3.5 eV is HSE06's by our DFT code. These values leave out spin–orbit coupling, which narrows the ground state's gap by 0.46 eV.", "As the Fermi level rises through the gap, the defect's charge goes from +2 to +1, then 0, then −1. (+2/+1) lies 0.15 eV above the valence-band top and 3.33 eV below the conduction-band bottom. (+1/0) lies 1.03 eV above the valence-band top and 2.45 eV below the conduction-band bottom. (0/−1) lies 2.54 eV above the valence-band top and 0.94 eV below the conduction-band bottom.", "Counting from the valence-band top, the study from r²SCAN's energies, in the same gap, has (+2/+1) at 0.76 eV; (+1/0) at 1.47 eV; (0/−1) at 2.67 eV.", "At a charge of +2, it has 6 O at 1.82 to 2.07 Å, where Bi had 6 O at 2.29 to 2.46 Å, and 4 O atoms have moved 0.6 to 0.7 Å towards the defect's site. At a charge of +1, with one unpaired electron and 89% of the atoms' spin on one V, it has 6 O at 1.90 to 2.09 Å, where Bi had 6 O at 2.29 to 2.46 Å. At a charge of 0, with two unpaired electrons and 98% of the atoms' spin on one V, it has 6 O at 2.04 to 2.13 Å, where Bi had 6 O at 2.29 to 2.46 Å. At a charge of −1, with three unpaired electrons and 99% of the atoms' spin on one V, it has 6 O at 2.17 to 2.27 Å, where Bi had 6 O at 2.29 to 2.46 Å.", "Where V has a partly filled d or f shell, its levels are less sure, since its structures and spins come from semilocal functionals, and a hybrid too can misplace such a shell. That near the valence-band top, and at so high a charge, (+2/+1) may not lie in the gap at all, given the error of the correction for the cell's size.", "The remaining notes are on the crystal's structure and ground state.", "Without spin–orbit coupling, a wide gap in r²SCAN of an oxide of Bi is typically within about 10% of the measured edge of absorption."]}, "run_times": {"this_property": ["Our DFT code, r²SCAN single point (11 atoms, 75 k-points): 6 s on 4 vCPUs (Intel Xeon 6975P-C).", "Our DFT code, HSE06 single point with band energies (11 atoms, 75 k-points, bands at 2 k-points): 27 s on 16 vCPUs (AMD EPYC).", "Our DFT code, r²SCAN single point with band energies (11 atoms, 128 k-points, bands at 4 k-points): 7 s on 4 vCPUs (Intel Xeon 6975P-C).", "Our DFT code, r²SCAN DFPT Γ-point phonons, permittivity and Born charges with their ground state (11 atoms, 96 k-points, further k-points of its own for the field's response): 25 s on 16 vCPUs (AMD EPYC).", "pydefect, finite-size charge corrections, 27 runs: 2 to 3 s each on 4 vCPUs, summing to 57 s.", "Its runs, timed or not, include those on the perfect crystal, and the semilocal search for the defect's structures."]}}